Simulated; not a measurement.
{"material": "amorphous Sb₃₇Ge₃₁Te₂₇Se₅", "family": "selector and phase-change alloys", "design": {"base": "Sb", "second": "Te", "second_percent": 27, "third": "Ge", "third_percent": 31, "fourth": "Se", "fourth_percent": 5}, "nominal_atomic_percent": {"Ge": 31.0, "Sb": 37.0, "Se": 5.0, "Te": 27.0}, "method": "One cell of this glass, which learned potentials quenched from the melt and DFT then relaxed. One cell's values scatter about the glass's. The melts were cooled under a load, which was chosen to bring six trial glasses near their measured densities. So fast a quench leaves more disorder than a real glass has, and the composition may really crystallise or unmix. VASP then calculated the cells in r²SCAN+rVV10 at one k-point, without spin. A cell counts as relaxed if no force is over 0.15 eV/Å. A learned potential proposes how the ions follow a strain or a field, and directions in which it slides are pinned. That can leave one cell's modulus a fifth too high. The moduli are Voigt's averages, an upper bound. Neighbours are counted within 0.4 Å of the sum of their covalent radii but not across four-membered rings, and their means are over the atoms. The mean bond length averages each kind of bond's median. The formation energy is from the elements' crystals and molecules, whose runs had their own cutoff and k-meshes, with no correction. The electrons' responses are plain r²SCAN's. The spectrum is of independent electrons on a finer mesh, with the empty bands raised by HSE06's shift. Tauc's line is fitted where α is 100,000 to 400,000 per cm. The index is at 1550 nm, from that spectrum alone. The index leaves out the defects' absorption, below the Tauc gap or under 0.25 eV in r²SCAN. A nearly gapless cell's index can be a fifth from the others'.", "check_against_measurements": {"summary": "Against measurements on chalcogenide films and glasses, this method's mean error, and its root-mean-square error in a change, were: density 3% low and 4% (32 cases, and 1 with no value); Young's modulus 14% low and 20% (32 cases); index 7% high and 11% (18 cases); dielectric constant κ 4% high and 24% (8 cases, and 2 with no value); Tauc gap 22% low and 29% (27 cases). Over amorphous materials of all sorts, they were 1% high and 2% for 50 bond lengths, and 1% high and 13% for 53 coordination numbers. Between like materials the Tauc gap did no better than predicting no change. There were too few cases to judge dielectric constant κ. No formation energy or thermal conductivity was compared.", "properties": {"density": {"bar": "met", "least_change_taken_as_resolved": "10%"}, "Young's modulus": {"bar": "missed, with an error in a change of 20%, against a bar of 13% and 44% for predicting no change", "least_change_taken_as_resolved": "22%"}, "refractive index": {"bar": "missed, with an error in a change of 11%, against a bar of 3.5% and 22% for predicting no change", "least_change_taken_as_resolved": "13%"}, "mean bond length": {"bar": "missed, with an error in a change of 2.7% among films, against a bar of 2% and 22% for predicting no change", "least_change_taken_as_resolved": "4%"}, "mean coordination number": {"bar": "missed, with an error in a change of 13% (15% among films), against a bar of 10% and 69% for predicting no change", "least_change_taken_as_resolved": "17%"}}, "failed": {"Tauc gap, between like materials": "an error in a change of 29%, against a bar of 9% and 24% for predicting no change"}}, "atoms_in_the_cell": {"Ge": 30, "Sb": 36, "Se": 5, "Te": 26}, "density_g_per_cm3": 5.767, "youngs_modulus_gpa": 34.684, "mean_coordination": 3.134, "mean_bond_length_angstrom": 2.734, "formation_energy_ev_per_atom": 0.064, "bulk_modulus_gpa": 24.039, "shear_modulus_gpa": 13.769, "failures": [], "structure_from_the_learned_potential": {"cubic_cell_side_angstrom": 14.292, "positions_angstrom": {"Ge": [[9.821, 5.674, 1.787], [8.167, 4.039, 10.616], [12.573, 12.676, 7.729], [2.622, 4.094, 4.736], [13.106, 7.286, 12.484], [13.976, 2.819, 2.638], [5.75, 12.282, 2.194], [11.724, 5.813, 3.332], [10.704, 6.859, 12.258], [3.91, 2.5, 10.624], [9.095, 8.496, 4.523], [7.524, 10.219, 7.816], [12.162, 2.176, 4.177], [8.627, 8.187, 6.944], [1.174, 14.028, 3.833], [7.854, 12.417, 11.548], [10.303, 13.427, 8.326], [3.147, 0.652, 7.497], [6.531, 10.882, 5.678], [4.927, 12.798, 6.348], [13.927, 5.262, 2.305], [3.399, 8.051, 12.293], [1.872, 2.094, 3.478], [1.004, 11.259, 12.656], [13.277, 9.756, 12.854], [1.225, 3.742, 13.052], [8.303, 12.179, 9.104], [4.799, 0.028, 13.7], [2.026, 4.098, 7.184], [3.73, 9.25, 7.17]], "Sb": [[9.237, 3.251, 8.306], [5.255, 8.569, 5.093], [3.909, 5.806, 10.877], [13.365, 5.062, 13.99], [7.407, 1.694, 6.636], [9.416, 8.176, 10.387], [9.672, 3.238, 0.676], [1.118, 1.086, 13.32], [1.726, 6.374, 3.594], [13.02, 1.36, 0.598], [10.494, 4.213, 12.04], [11.689, 11.064, 11.067], [14.084, 13.153, 1.667], [6.869, 3.628, 0.003], [5.14, 9.271, 1.635], [7.062, 6.452, 10.582], [9.991, 1.192, 2.953], [12.69, 8.88, 8.419], [2.759, 11.894, 4.423], [3.775, 6.551, 1.491], [2.658, 10.439, 0.624], [8.995, 0.372, 12.478], [10.584, 6.865, 8.127], [6.965, 6.518, 13.464], [10.266, 11.915, 0.71], [5.725, 9.247, 13.103], [9.484, 7.687, 0.122], [11.149, 4.298, 5.469], [13.933, 6.591, 10.096], [11.65, 13.317, 12.916], [14.121, 12.256, 9.959], [0.132, 0.849, 10.555], [0.148, 7.955, 6.255], [5.641, 2.454, 2.694], [13.258, 14.272, 5.4], [6.564, 2.217, 11.746]], "Se": [[3.488, 12.994, 1.236], [1.944, 7.599, 14.203], [4.986, 4.294, 4.433], [3.268, 2.222, 1.53], [11.657, 10.716, 6.741]], "Te": [[7.795, 6.609, 3.216], [1.428, 4.201, 10.445], [1.971, 9.601, 10.787], [7.198, 14.175, 0.75], [5.268, 12.241, 12.0], [11.714, 8.251, 4.243], [4.57, 3.023, 8.05], [13.752, 5.172, 6.503], [8.456, 10.947, 3.878], [12.02, 12.494, 3.457], [1.71, 10.98, 6.904], [1.077, 10.118, 2.917], [8.462, 3.225, 4.211], [2.829, 14.25, 10.152], [5.929, 14.148, 4.262], [12.263, 4.324, 9.777], [6.384, 13.895, 8.539], [0.66, 1.72, 7.29], [10.451, 1.202, 9.931], [9.495, 14.176, 5.981], [2.444, 7.079, 7.828], [8.745, 10.487, 13.047], [3.77, 4.384, 13.397], [12.103, 9.732, 0.877], [5.315, 9.864, 9.183], [6.519, 6.676, 6.897]]}}, "structure_relaxed_by_dft": {"cubic_cell_side_angstrom": 14.355, "positions_angstrom": {"Ge": [[9.883, 5.667, 1.83], [8.308, 3.996, 10.634], [12.984, 12.495, 7.56], [2.706, 4.129, 4.635], [13.145, 7.37, 12.513], [14.087, 2.961, 2.473], [5.626, 12.503, 2.745], [11.831, 5.938, 3.306], [10.77, 6.788, 12.239], [3.983, 2.582, 10.668], [9.111, 8.556, 4.514], [7.52, 10.24, 7.894], [12.281, 2.347, 4.032], [8.604, 8.212, 6.926], [1.013, 14.208, 3.862], [7.958, 12.351, 11.583], [10.556, 13.287, 8.272], [3.206, 0.66, 7.605], [6.581, 11.076, 5.753], [4.921, 12.867, 6.68], [14.037, 5.405, 2.233], [3.364, 8.06, 12.372], [1.883, 2.153, 3.386], [1.049, 11.299, 12.435], [13.27, 9.868, 12.819], [1.132, 3.757, 13.083], [8.446, 12.185, 9.106], [5.054, 14.284, 13.946], [2.192, 4.145, 7.111], [3.626, 9.526, 7.303]], "Sb": [[9.362, 3.004, 8.385], [5.091, 8.933, 5.129], [3.988, 5.704, 11.213], [13.35, 5.152, 14.048], [7.442, 1.598, 6.702], [9.479, 8.089, 10.343], [9.803, 3.286, 0.66], [1.022, 1.079, 13.331], [1.774, 6.449, 3.57], [13.022, 1.402, 0.565], [10.717, 4.136, 11.977], [11.47, 11.158, 11.2], [14.097, 13.258, 1.647], [6.915, 3.627, 14.269], [5.251, 9.384, 1.636], [7.155, 6.403, 10.447], [10.049, 1.302, 2.927], [12.663, 8.802, 8.361], [2.592, 12.077, 4.52], [3.898, 6.658, 1.523], [2.774, 10.563, 0.682], [9.078, 0.235, 12.586], [10.586, 6.741, 8.054], [7.015, 6.508, 13.384], [10.236, 11.74, 0.833], [5.725, 9.255, 13.129], [9.558, 7.61, 0.085], [11.288, 4.405, 5.411], [14.07, 6.679, 10.148], [11.663, 13.241, 13.161], [13.959, 12.296, 10.23], [0.063, 0.802, 10.58], [0.153, 7.998, 6.222], [5.838, 2.513, 2.677], [13.193, 0.21, 5.402], [6.631, 2.147, 11.748]], "Se": [[3.492, 13.065, 1.349], [1.982, 7.584, 14.308], [5.055, 4.46, 4.238], [3.418, 2.075, 1.508], [11.501, 10.633, 6.874]], "Te": [[7.814, 6.652, 3.193], [1.505, 4.421, 10.515], [1.878, 9.427, 10.7], [7.332, 13.922, 1.034], [5.334, 12.217, 12.154], [11.722, 8.388, 4.225], [4.664, 3.04, 8.066], [13.908, 5.188, 6.433], [8.502, 11.012, 3.918], [12.057, 12.622, 3.448], [1.493, 11.301, 7.034], [1.14, 10.196, 2.972], [8.461, 3.237, 4.307], [2.834, 0.019, 10.294], [5.13, 0.235, 4.614], [12.38, 4.385, 9.597], [6.449, 13.934, 8.715], [0.742, 1.818, 7.279], [10.523, 0.997, 10.071], [9.587, 14.211, 5.983], [2.511, 7.146, 7.689], [8.846, 10.35, 13.04], [3.674, 4.236, 13.695], [12.236, 9.684, 0.869], [5.346, 9.796, 9.312], [6.359, 6.883, 6.7]]}}, "run_times": ["melt and quench on a learned NEP in LAMMPS, and an anneal on PET-MAD-S 1.6, 6 runs (97 to 103 atoms): 904 to 1,004 s each on 4 vCPUs (AMD EPYC).", "r²SCAN+rVV10 relaxation in VASP, 6 runs (97 to 103 atoms): 517 to 1,790 s each on 16 vCPUs (AMD EPYC, Intel Xeon).", "a step, with no result, 4 runs: 65 to 156 s each on 16 vCPUs (AMD EPYC, Intel Xeon).", "r²SCAN+rVV10 elastic constants in VASP, 6 runs (97 to 103 atoms): 533 to 1,648 s each on 16 vCPUs (AMD EPYC, Intel Xeon).", "HSE06 levels in VASP, 4 runs (97 to 103 atoms): 169 to 218 s each on 16 vCPUs (AMD EPYC, Intel Xeon).", "r²SCAN optical spectrum in VASP, 4 runs (97 to 103 atoms): 488 to 692 s each on 16 vCPUs (AMD EPYC, Intel Xeon)."]}